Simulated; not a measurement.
{"formula": "BiGaTi2S6", "space_group": "P2_1/m", "property": "plasma frequency and Fermi velocity", "method": {"name": "r²SCAN", "program": "The DFT code and BoltzTraP2 26.3.1", "known_error": "In our tests on 28 metals, its plasma frequencies missed the measured ones by 13% in the median and were mostly too high, most of all in the magnets Fe and FeSn, at 1.7 and 2.6 times the measured."}, "notes": ["BoltzTraP2 interpolated the bands from 950 irreducible k-points. The sums over the Fermi surface are at 300 K, without spin–orbit coupling. The plasma frequency is Drude's, unscreened. All electrons are taken to have one mean free path λ, which isn't calculated. Correlations that make electrons heavier are left out.", "These are the figures of the magnetic order that is given, and can change much with that order.", "The remaining notes are on the crystal's structure and ground state.", "r²SCAN can give a metal moments that are too large, or that the real one lacks, and can choose the wrong order."], "caution": "Some of these results are doubtful; see the notes after them.", "structure": {"cell": {"a": 11.09, "b": 3.654, "c": 11.693, "beta": 114.47}, "sites": [["Bi", "2e", 0.0782, 0.25, 0.3639], ["Ga", "2e", 0.6564, 0.25, 0.8929], ["Ti", "2e", 0.2461, 0.25, 0.7699], ["Ti", "2e", 0.4577, 0.25, 0.3755], ["S", "2e", 0.0394, 0.25, 0.8064], ["S", "2e", 0.2509, 0.25, 0.1562], ["S", "2e", 0.4524, 0.25, 0.7212], ["S", "2e", 0.6523, 0.25, 0.0839], ["S", "2e", 0.6541, 0.25, 0.5662], ["S", "2e", 0.8552, 0.25, 0.3943]], "relaxed_in": "r²SCAN", "starting_structure": "a calculated one from the Open Quantum Materials Database"}, "values": {"plasma_frequency_eV": 0.59, "rms_fermi_velocity_1e5_m_per_s": 1.43, "resistivity_times_mean_free_path_1e-16_ohm_m2": 220, "lowest_plasma_frequency_eV": 0.31, "highest_plasma_frequency_eV": 0.83, "resistivity_times_mean_free_path_along_best_axis_1e-16_ohm_m2": 132, "resistivity_times_mean_free_path_along_worst_axis_1e-16_ohm_m2": 594, "spin_polarisation_of_current_percent": 100}, "ground_state": {"method": "r²SCAN", "program": "dft", "energy_above_hull_meV_per_atom": 64, "magnetic_order": "ferromagnetic", "kind_of_order_is_decided_in_this_method": false}, "notes_on_the_results": {"notes": ["The plasma frequency is 0.83 eV along b, 0.52 along [101] and 0.31 at 3° from [10−1], with a root mean square of 0.59.", "The resistivity times λ is 132 × 10⁻¹⁶ Ω m² along b, 228 at 3° from [101] and 594 along [10−1], with a harmonic mean of 220.", "The mean plasma frequency is 0.59 eV for the majority spin and 0.00 eV for the minority spin, which add in squares. In these sums the two spins have 0.14 and 0.00 states per eV and atom. With one relaxation time, the current's spin polarisation is 100%, in favour of the majority spin.", "In this method it has few carriers, whose number rests on a slight overlap of the bands, so these figures are only rough.", "The remaining notes are on the crystal's structure and ground state.", "The magnetic order is undecided, since the lowest states are too close to rank with confidence.", "The ground state's bands, in r²SCAN, touch or overlap only slightly, and that functional can close a real gap."]}, "run_times": {"this_property": ["r²SCAN single point with band energies, 8 runs (20 atoms, 256 k-points, spin-polarised): from 49 s (bands at 59 k-points) to 2.4 min (bands at 320 k-points) on 16 vCPUs (AMD EPYC), summing to 14 min.", "BoltzTraP2, band interpolation and Boltzmann transport, 4 runs (20 atoms, 10 bands): from 3 s (59 irreducible k-points) to 6 s (950 irreducible k-points) on 4 vCPUs (AMD EPYC), summing to 16 s.", "Together these used 3.8 vCPU-hours."]}}